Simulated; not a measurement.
{"formula": "Mn13FeSi2O22", "space_group": "P-3m1", "property": "Bader charges", "method": {"name": "r²SCAN+U (U = 1.7 eV on Mn and 2.5 eV on Fe), with Bader's analysis of the density", "program": "our DFT code", "known_error": "In our tests on over 100 crystals, our DFT code's and VASP's mean charges of an element differed by 0.01 e in the median, and by about 0.3 e at most, in perchlorates, where our DFT code's match a calculation with all the electrons."}, "notes": ["Sites are numbered by element in the order of the structure's list, and are given only where an element's atoms differ by 0.05 e or more.", "A Bader charge is not an oxidation state: in a salt it's usually smaller, and in an alloy it also counts how the atoms share the space.", "Our own script averages the atoms' charges, and gives any maximum of the density on a bond between two like atoms of a non-metal or metalloid to those atoms.", "Electrons between the atoms, as in an electride, count as an atom's unless the density has a maximum there.", "The remaining notes are on the crystal's structure and ground state.", "r²SCAN+U can choose the wrong magnetic order, or give one to a crystal that really has none."], "caution": "The crystal's structure or ground state is in some doubt; see the notes after the results.", "values": {"mean_charges_e": {"Mn": 1.69, "Fe": 1.89, "Si": 3.31, "O": -1.38}, "charges_of_unlike_sites_e": {"Mn1": 1.59, "Mn2": 1.83, "Mn3": 1.61, "Mn4": 1.67, "O1": -1.3, "O2": -1.6, "O3": -1.29, "O4": -1.24, "O5": -1.58}, "mean_basin_volumes_Å3": {"Mn": 9.6, "Fe": 8.5, "Si": 2.8, "O": 13.1}}, "structure": {"cell": {"a": 6.668, "c": 11.079}, "sites": [["Mn", "1a", 0, 0, 0], ["Mn", "3e", 0.5, 0, 0], ["Mn", "3f", 0.5, 0, 0.5], ["Mn", "6i", 0.1673, 0.8327, 0.2357], ["Fe", "1b", 0, 0, 0.5], ["Si", "2d", "1/3", "2/3", 0.7357], ["O", "2c", 0, 0, 0.2008], ["O", "2d", "1/3", "2/3", 0.5898], ["O", "6i", 0.1593, 0.8407, 0.4066], ["O", "6i", 0.1945, 0.8055, 0.057], ["O", "6i", 0.4668, 0.5332, 0.7855]], "relaxed_in": "r²SCAN+U (U = 1.7 eV on Mn and 2.5 eV on Fe)", "starting_structure": "a calculated one from the Materials Project"}, "ground_state": {"method": "r²SCAN+U", "program": "our DFT code", "energy_above_hull_meV_per_atom": 59, "magnetic_order": "ferrimagnetic", "kind_of_order_is_decided_in_this_method": false}, "notes_on_the_results": {"notes": ["The remaining notes are on the crystal's structure and ground state.", "The magnetic order is undecided, since the lowest states are too close to rank with confidence.", "The crystal comes out as a metal with its U, which suits insulators: a U favours moments, and an order of charges or orbitals that would open a gap can be missed."]}, "run_times": {"this_property": ["Our DFT code, r²SCAN+U single point with Bader charges (38 atoms, 243 k-points, spin-polarised): 88 s on 16 vCPUs (AMD EPYC)."]}}